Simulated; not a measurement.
{"material": "P6₃/mmc Cr₂AlC(10-10) on Pnma NiGe(101)", "family": "joints between two conductors", "design": {"substrate": "NiGe", "film": "Cr2AlC", "fit": 1}, "method": "One abrupt interface between two stoichiometric slabs in vacuum, at 0 K, with the film strained to the substrate. Indices are on the axes of each space group's standard setting. Each crystal was relaxed beforehand in r²SCAN+rVV10 in VASP. The learned potential PET-MAD ranked its faces and endings, and with D3 chose the arrangement, and but for magnetic metals and some other magnets set the film's thinning and inner displacements and each slab's far face, which DFT holds as they are. r²SCAN+rVV10 in our DFT code (PAW, 480 eV, dipole correction) relaxed up to 6 Å on each side of the interface, and the same atoms of each slab alone, for up to three pairs of endings. The values are those of the pair with the highest work of separation less the cost of its two cuts, which is the potential's less what the bare slabs gain in DFT.", "check_against_measurements": {"summary": "The works were compared with published values for 30 pairs. The 6 pairs of solid elements, whose values rest on estimated surface energies, were 0.27 J/m² off (root mean square), but the 24 of a metal on a carbide, nitride or boride, mostly measured as liquid drops and then raised by 28% (the median by which the solid metals' calculated surface energies exceed their liquids' measured surface tensions), were 1.3 J/m² too high on average, and their differences hardly beat predicting none (1.15 against 1.26 J/m²). The work functions of 41 faces, nearly all of elements, were 0.31 eV off, and 0.11 eV too low on average. Works between other compounds, and the distance, are unchecked. About a fifth of the library was added after this comparison: most of its magnets, ordered alloys and semimetals, every crystal of over 24 atoms, and those with Pr, Nd or a noble gas.", "properties": {"work of separation": {"bar": "missed, with an error in a change of 1.18 J/m², against a bar of 0.45 and 1.44 for predicting no change", "least_change_taken_as_resolved": "1.45 J/m²"}, "contact potential": {"bar": "missed, with an error in a change of 0.41 eV, against a bar of 0.30 and 0.82 for predicting no change", "least_change_taken_as_resolved": "0.45 eV"}}}, "warnings": ["Cr₂AlC is taken to have no magnetic order, and so has no spin here, whether or not r²SCAN would give it a moment.", "Nothing tests how far the two crystals would react in time, or whether this interface could be grown. Other faces, endings or oxygen contents can give very different values."], "caution": "Some of these results are doubtful; see the notes after them.", "substrate": {"formula": "NiGe", "space_group": "Pnma", "lattice_lengths_A": [5.315, 3.426, 5.777], "face": "(101)", "cells_in_the_ending": 1, "outer_planes_before_relaxing": "Ge, Ni₂Ge at 0.8 Å, Ni₂Ge at 2.3 Å", "on_the_relaxed_bare_face": "each element's outermost atom lies at a depth of 0.0 Å for Ge and 0.7 Å for Ni", "bare_work_function_eV": 4.98}, "film": {"formula": "Cr2AlC", "space_group": "P6_3/mmc", "lattice_lengths_A": [2.824, 2.824, 12.603], "face": "(10-10)", "cells_in_the_ending": 1, "outer_planes_before_relaxing": "Al, Cr₂ at 0.8 Å, C₂ at 1.6 Å, Cr₂Al at 2.4 Å", "on_the_relaxed_bare_face": "each element's outermost atom lies at a depth of 0.0 Å for Al, 0.9 Å for Cr and 1.4 Å for C", "note": "The lattice lengths are the unstrained crystal's, and the bare levels the strained film's.", "bare_work_function_eV": 4.44}, "fit": "3 cells of Cr₂AlC(10-10) on 4 of NiGe(101), with [1-210] along [1-1-1], in 107.6 Å² and 216 atoms; the film is strained by +1.5% and −0.8% in the plane and +0.4% along its normal", "values": {"work_of_separation_J_per_m2": 2.18, "shortest_distance_across_A": 2.16, "contact_potential_eV": -0.53}, "standard_errors": {"work_of_separation_J_per_m2": 0.05, "contact_potential_eV": 0.12, "shortest_distance_across_A": 0.07}, "definitions": {"work_of_separation_J_per_m2": "The energy to part the interface into two relaxed slabs, with the film still strained.", "shortest_distance_across_A": "The shortest distance between an atom of the substrate and one of the film.", "contact_potential_eV": "The film's work function less the substrate's, on the bare faces that join.", "standard_errors": "Rough allowances for tied endings, a field in a slab, charge in r²SCAN's bands or a semimetal's gap on the k-mesh. They aren't statistical, and leave out the method's own error."}, "search": ["the learned potential PET-MAD, with D3's dispersion, relaxed 32 placings of 2 pairs of endings, and has a work of separation of 2.28 J/m² for this one", "NiGe ends, before relaxing and in one cell of its face, in Ge, Ni₂Ge at 0.8 Å, Ni₂Ge at 2.3 Å", "Cr₂AlC ends, before relaxing and in one cell of its face, in Al, Cr₂ at 0.8 Å, C₂ at 1.6 Å, Cr₂Al at 2.4 Å"], "other_endings": ["in the same DFT with NiGe ending in Ni₂Ge, Ge at 0.8 Å, Ge at 1.6 Å, Ni₂Ge at 2.4 Å, which ranks 0.03 J/m² behind: contact potential −0.29 eV and work of separation 2.27 J/m², with a bare work function of 4.73 eV for NiGe and C–Ni nearest across (its joined cell's furthest atom, of Ge, moved 1.17 Å)", "another pair of endings ties with the first, in this ranking or in the potential's alone, so its values could have come first"], "bonding": "shortest distance across 2.16 Å (C–Ge, the film's atom first); contacts within 1.17 times their covalent radii and 0.7 Å of both atoms' shortest: C–Ge 0.9 per nm² at 2.16 Å, Al–Ni 6.5 per nm² at 2.33–2.81 Å, Cr–Ge 11.2 per nm² at 2.39–3.02 Å, Cr–Ni 5.6 per nm² at 2.41–2.96 Å, Al–Ge 4.6 per nm² at 2.50–2.78 Å", "structure": {"cell_A": [[3.426, 7.85, 0.0], [-10.277, 7.85, 0.0], [0.0, 0.0, 38.4]], "symbols": "Ge Ge Ni Ni Ni Ni Ge Ge Ge Ge Ni Ni Ni Ni Ge Ge Ge Ge Ni Ni Ni Ni Ge Ge Ge Ge Ni Ni Ni Ni Ge Ge Ge Ge Ni Ni Ni Ni Ge Ge Ge Ge Ni Ni Ni Ni Ge Ge Ge Ge Ni Ni Ni Ni Ge Ge Ge Ge Ni Ni Ni Ni Ge Ge Ge Ge Ni Ni Ni Ni Ge Ge Ge Ge Ni Ni Ni Ni Ge Ge Ge Ge Ni Ni Ni Ni Ge Ge Ge Ge Ni Ni Ni Ni Ge Ge Al Cr Cr C C Cr Cr Al Cr Cr Al C C Cr Cr Al Cr Cr Al C C Cr Cr Al Cr Cr Al C C Cr Cr Al Cr Cr Al C C Cr Cr Al Al Cr Cr C C Cr Cr Al Cr Cr Al C C Cr Cr Al Cr Cr Al C C Cr Cr Al Cr Cr Al C C Cr Cr Al Cr Cr Al C C Cr Cr Al Al Cr Cr C C Cr Cr Al Cr Cr Al C C Cr Cr Al Cr Cr Al C C Cr Cr Al Cr Cr Al C C Cr Cr Al Cr Cr Al C C Cr Cr Al", "substrate_atoms": 96, "positions_from_the_learned_potential_A": [[-6.0, 11.97, 7.16], [-5.99, 8.66, 7.75], [-4.28, 10.34, 7.91], [-6.0, 14.19, 8.08], [-4.28, 8.0, 9.36], [-6.0, 11.85, 9.5], [-4.28, 13.51, 9.5], [-4.28, 10.31, 10.2], [-5.99, 8.22, 11.02], [-5.99, 12.88, 11.71], [-7.7, 6.68, 11.79], [-6.0, 10.56, 11.85], [-4.23, 12.3, 13.32], [-5.96, 8.35, 13.38], [-4.27, 9.99, 13.45], [-7.65, 6.79, 14.08], [-5.98, 12.47, 14.87], [-5.91, 9.41, 15.74], [-4.18, 11.01, 15.66], [-5.88, 14.87, 15.69], [-4.13, 9.03, 17.47], [-5.96, 12.64, 17.12], [-7.6, 6.45, 17.37], [-2.4, 8.9, 19.25], [-2.57, 11.97, 7.16], [-2.57, 8.66, 7.75], [-0.85, 10.34, 7.91], [-6.0, 6.34, 8.08], [-0.86, 8.0, 9.36], [-2.57, 11.85, 9.5], [-4.28, 5.66, 9.5], [-0.86, 10.31, 10.2], [-2.57, 8.22, 11.02], [-5.99, 5.03, 11.71], [-4.28, 6.68, 11.79], [-2.57, 10.56, 11.85], [-4.28, 4.46, 13.33], [-2.58, 8.33, 13.37], [-0.88, 10.0, 13.48], [-4.26, 6.8, 14.15], [-5.94, 4.74, 14.99], [-2.54, 9.31, 15.69], [-0.89, 11.0, 15.82], [-5.99, 7.07, 15.78], [-0.93, 8.71, 17.35], [-5.67, 4.84, 17.31], [-4.29, 6.74, 17.52], [-4.19, 3.22, 18.33], [0.85, 4.12, 7.16], [-9.42, 8.66, 7.75], [-7.71, 10.34, 7.91], [0.86, 6.34, 8.08], [-7.71, 8.0, 9.36], [0.86, 4.0, 9.5], [-7.71, 13.51, 9.5], [-7.71, 10.31, 10.2], [-9.42, 8.22, 11.02], [0.86, 5.03, 11.71], [2.57, 6.68, 11.79], [0.86, 2.71, 11.85], [-7.72, 12.3, 13.31], [-9.4, 8.31, 13.36], [-7.7, 9.98, 13.51], [2.53, 6.79, 14.11], [0.83, 4.62, 14.9], [-9.4, 9.34, 15.68], [-7.71, 10.99, 15.82], [0.59, 7.02, 15.74], [-7.61, 8.79, 17.19], [0.92, 4.82, 17.17], [2.5, 6.49, 16.89], [-4.07, 11.37, 17.96], [-2.57, 4.12, 7.16], [0.86, 8.66, 7.75], [-0.85, 2.49, 7.91], [-2.57, 6.34, 8.08], [2.57, 8.0, 9.36], [-2.57, 4.0, 9.5], [-0.86, 5.66, 9.5], [-0.86, 2.46, 10.2], [0.86, 8.22, 11.02], [-2.57, 5.03, 11.71], [-0.85, 6.68, 11.79], [-2.57, 2.71, 11.85], [-0.9, 4.4, 13.3], [0.81, 8.3, 13.35], [-0.87, 2.04, 13.36], [-0.93, 6.73, 14.06], [-2.61, 4.67, 15.0], [0.71, 9.32, 15.61], [-0.9, 3.03, 15.48], [-2.48, 7.0, 15.8], [-1.03, 0.99, 17.17], [-2.9, 4.92, 17.29], [-0.91, 6.32, 17.56], [-1.12, 3.39, 17.7], [-1.85, 10.2, 31.24], [-3.12, 12.35, 30.35], [-2.85, 2.82, 30.35], [-0.05, 6.25, 29.91], [-4.79, 11.53, 29.91], [-5.06, 13.22, 28.96], [1.37, 7.18, 28.96], [-4.7, 3.66, 28.88], [-3.76, 11.09, 28.17], [0.07, 9.32, 28.17], [-7.56, 12.82, 28.29], [0.47, 7.57, 27.35], [-4.17, 12.83, 27.35], [-7.99, 6.72, 26.54], [2.0, 8.45, 26.54], [-4.13, 4.97, 26.52], [-3.17, 12.39, 25.74], [-2.82, 2.78, 25.74], [-6.99, 14.13, 25.75], [-0.14, 6.27, 24.94], [-4.7, 11.51, 24.94], [-5.1, 13.25, 24.13], [1.4, 7.15, 24.12], [-4.7, 3.66, 24.11], [-3.73, 11.06, 23.33], [0.02, 9.32, 23.32], [-7.56, 12.82, 23.33], [0.41, 7.59, 22.51], [-4.11, 12.8, 22.52], [-7.93, 6.71, 21.73], [1.94, 8.48, 21.69], [-4.13, 4.97, 21.62], [-3.15, 12.4, 20.95], [-2.86, 2.77, 20.87], [-6.97, 14.19, 20.95], [-0.23, 6.33, 20.03], [-4.63, 11.46, 20.08], [-5.03, 13.26, 19.44], [1.33, 7.19, 19.2], [-7.55, 12.75, 18.83], [-4.13, 4.97, 31.24], [-5.41, 7.12, 30.35], [-1.71, 5.43, 30.35], [1.1, 8.87, 29.91], [-7.07, 6.3, 29.91], [-7.35, 7.99, 28.96], [-0.92, 1.95, 28.96], [-3.55, 6.28, 28.88], [-6.05, 5.85, 28.17], [-2.22, 4.08, 28.17], [-9.84, 7.59, 28.29], [-1.81, 2.34, 27.35], [-6.46, 7.6, 27.35], [-6.84, 9.34, 26.54], [-0.28, 3.22, 26.54], [-2.99, 7.59, 26.52], [-5.45, 7.16, 25.74], [-1.68, 5.39, 25.74], [-9.27, 8.89, 25.75], [1.0, 8.89, 24.94], [-6.99, 6.28, 24.94], [-7.38, 8.02, 24.13], [-0.89, 1.92, 24.13], [-3.56, 6.28, 24.11], [-6.0, 5.83, 23.35], [-2.27, 4.09, 23.34], [-9.84, 7.59, 23.35], [-1.9, 2.36, 22.52], [-6.38, 7.58, 22.53], [-6.77, 9.31, 21.69], [-0.34, 3.22, 21.75], [-2.99, 7.56, 21.65], [-5.43, 7.17, 20.95], [-1.68, 5.4, 20.96], [-9.23, 8.91, 21.0], [0.93, 8.91, 19.98], [-6.85, 6.25, 20.08], [-7.35, 8.0, 19.49], [-0.84, 1.9, 19.55], [-9.7, 7.74, 18.61], [-2.99, 7.59, 31.24], [-4.26, 9.73, 30.35], [-0.57, 8.05, 30.35], [-1.19, 3.64, 29.91], [-5.93, 8.91, 29.91], [-6.2, 10.61, 28.96], [0.23, 4.56, 28.96], [-2.41, 8.9, 28.88], [-4.9, 8.47, 28.17], [-1.07, 6.7, 28.17], [-8.7, 10.2, 28.29], [-0.67, 4.95, 27.35], [-5.31, 10.22, 27.35], [-5.7, 11.95, 26.54], [0.86, 5.83, 26.54], [-1.85, 10.2, 26.52], [-4.31, 9.77, 25.74], [-0.53, 8.01, 25.74], [-8.13, 11.51, 25.75], [-1.28, 3.66, 24.94], [-5.85, 8.89, 24.94], [-6.24, 10.63, 24.13], [0.26, 4.54, 24.13], [-2.42, 8.9, 24.1], [-4.85, 8.47, 23.33], [-1.11, 6.73, 23.33], [-8.69, 10.2, 23.36], [-0.73, 4.99, 22.52], [-5.25, 10.19, 22.51], [-5.67, 11.93, 21.7], [0.82, 5.86, 21.68], [-1.84, 10.23, 21.65], [-4.28, 9.74, 20.88], [-0.54, 8.02, 20.87], [-8.13, 11.43, 20.97], [-1.38, 3.7, 20.11], [-5.75, 8.86, 19.99], [-6.14, 10.57, 19.21], [0.2, 4.55, 19.49], [-8.74, 10.39, 18.43]], "relaxed_positions_A": [[-6.0, 11.97, 7.16], [-5.99, 8.66, 7.75], [-4.28, 10.34, 7.91], [-6.0, 14.19, 8.08], [-4.28, 8.0, 9.36], [-6.0, 11.85, 9.5], [-4.28, 13.51, 9.5], [-4.28, 10.31, 10.2], [-5.99, 8.22, 11.02], [-5.99, 12.88, 11.71], [-7.7, 6.68, 11.79], [-6.0, 10.56, 11.85], [-4.23, 12.28, 13.31], [-5.96, 8.31, 13.35], [-4.27, 9.96, 13.47], [-7.62, 6.76, 14.11], [-5.98, 12.46, 14.88], [-5.9, 9.38, 15.7], [-4.19, 10.99, 15.66], [-5.88, 14.82, 15.68], [-4.18, 8.92, 17.43], [-5.93, 12.61, 17.13], [-7.59, 6.4, 17.35], [-2.42, 8.87, 19.27], [-2.57, 11.97, 7.16], [-2.57, 8.66, 7.75], [-0.85, 10.34, 7.91], [-6.0, 6.34, 8.08], [-0.86, 8.0, 9.36], [-2.57, 11.85, 9.5], [-4.28, 5.66, 9.5], [-0.86, 10.31, 10.2], [-2.57, 8.22, 11.02], [-5.99, 5.03, 11.71], [-4.28, 6.68, 11.79], [-2.57, 10.56, 11.85], [-4.28, 4.42, 13.3], [-2.59, 8.3, 13.34], [-0.87, 9.96, 13.49], [-4.27, 6.76, 14.14], [-5.93, 4.72, 14.99], [-2.56, 9.28, 15.7], [-0.89, 10.95, 15.8], [-5.87, 7.04, 15.86], [-0.96, 8.67, 17.37], [-5.7, 4.76, 17.31], [-4.36, 6.64, 17.85], [-4.2, 3.16, 18.36], [0.85, 4.12, 7.16], [-9.42, 8.66, 7.75], [-7.71, 10.34, 7.91], [0.86, 6.34, 8.08], [-7.71, 8.0, 9.36], [0.86, 4.0, 9.5], [-7.71, 13.51, 9.5], [-7.71, 10.31, 10.2], [-9.42, 8.22, 11.02], [0.86, 5.03, 11.71], [2.57, 6.68, 11.79], [0.86, 2.71, 11.85], [-7.71, 12.26, 13.31], [-9.4, 8.28, 13.34], [-7.7, 9.95, 13.51], [2.53, 6.76, 14.12], [0.83, 4.61, 14.9], [-9.4, 9.29, 15.68], [-7.71, 10.95, 15.82], [0.58, 6.99, 15.75], [-7.55, 8.74, 17.2], [0.86, 4.77, 17.17], [2.48, 6.46, 16.89], [-4.08, 11.26, 17.99], [-2.57, 4.12, 7.16], [0.86, 8.66, 7.75], [-0.85, 2.49, 7.91], [-2.57, 6.34, 8.08], [2.57, 8.0, 9.36], [-2.57, 4.0, 9.5], [-0.86, 5.66, 9.5], [-0.86, 2.46, 10.2], [0.86, 8.22, 11.02], [-2.57, 5.03, 11.71], [-0.85, 6.68, 11.79], [-2.57, 2.71, 11.85], [-0.9, 4.37, 13.3], [0.8, 8.26, 13.34], [-0.87, 2.02, 13.38], [-0.97, 6.71, 14.09], [-2.62, 4.65, 14.99], [0.71, 9.28, 15.62], [-0.89, 3.01, 15.5], [-2.61, 6.98, 15.84], [-1.01, 0.97, 17.18], [-2.95, 4.88, 17.27], [-0.96, 6.28, 17.58], [-1.19, 3.38, 17.73], [-1.83, 10.18, 31.28], [-3.11, 12.33, 30.39], [-2.83, 2.79, 30.39], [-0.03, 6.23, 29.95], [-4.77, 11.51, 29.95], [-5.05, 13.2, 29.0], [1.38, 7.16, 29.0], [-4.68, 3.64, 28.92], [-3.75, 11.07, 28.21], [0.08, 9.3, 28.21], [-7.54, 12.8, 28.33], [0.49, 7.55, 27.39], [-4.16, 12.81, 27.39], [-7.97, 6.7, 26.58], [2.02, 8.43, 26.58], [-4.11, 4.95, 26.56], [-3.15, 12.37, 25.78], [-2.8, 2.76, 25.78], [-6.97, 14.11, 25.79], [-0.12, 6.25, 24.98], [-4.69, 11.49, 24.98], [-5.08, 13.23, 24.15], [1.41, 7.13, 24.16], [-4.69, 3.64, 24.12], [-3.72, 11.05, 23.36], [0.03, 9.3, 23.36], [-7.54, 12.8, 23.35], [0.43, 7.57, 22.52], [-4.1, 12.78, 22.54], [-7.91, 6.68, 21.75], [1.96, 8.45, 21.72], [-4.12, 4.94, 21.58], [-3.17, 12.39, 20.94], [-2.83, 2.73, 20.89], [-6.96, 14.18, 20.93], [-0.17, 6.29, 20.03], [-4.65, 11.47, 20.07], [-5.05, 13.27, 19.44], [1.39, 7.16, 19.25], [-7.56, 12.71, 18.81], [-4.11, 4.95, 31.28], [-5.39, 7.1, 30.39], [-1.69, 5.41, 30.39], [1.11, 8.85, 29.95], [-7.05, 6.28, 29.95], [-7.33, 7.97, 29.0], [-0.9, 1.93, 29.0], [-3.54, 6.26, 28.92], [-6.03, 5.83, 28.21], [-2.2, 4.06, 28.21], [-9.83, 7.57, 28.33], [-1.8, 2.32, 27.39], [-6.44, 7.58, 27.39], [-6.83, 9.31, 26.58], [-0.26, 3.2, 26.58], [-2.97, 7.57, 26.56], [-5.44, 7.14, 25.78], [-1.66, 5.37, 25.78], [-9.25, 8.87, 25.79], [1.02, 8.87, 24.98], [-6.97, 6.26, 24.98], [-7.36, 7.99, 24.15], [-0.87, 1.9, 24.15], [-3.55, 6.25, 24.13], [-5.99, 5.81, 23.37], [-2.25, 4.07, 23.37], [-9.83, 7.56, 23.37], [-1.88, 2.33, 22.55], [-6.36, 7.55, 22.54], [-6.76, 9.28, 21.72], [-0.33, 3.2, 21.77], [-2.97, 7.54, 21.64], [-5.42, 7.15, 20.9], [-1.65, 5.37, 20.96], [-9.24, 8.88, 21.01], [0.94, 8.88, 19.99], [-6.89, 6.25, 20.08], [-7.38, 8.02, 19.49], [-0.83, 1.87, 19.54], [-9.69, 7.71, 18.57], [-2.97, 7.57, 31.28], [-4.25, 9.71, 30.39], [-0.55, 8.03, 30.39], [-1.17, 3.61, 29.95], [-5.91, 8.89, 29.95], [-6.19, 10.59, 29.0], [0.24, 4.54, 29.0], [-2.4, 8.87, 28.92], [-4.89, 8.45, 28.21], [-1.06, 6.68, 28.21], [-8.68, 10.18, 28.33], [-0.65, 4.93, 27.39], [-5.3, 10.2, 27.39], [-5.69, 11.93, 26.58], [0.88, 5.81, 26.58], [-1.83, 10.18, 26.56], [-4.29, 9.75, 25.78], [-0.52, 7.99, 25.78], [-8.11, 11.49, 25.79], [-1.26, 3.64, 24.98], [-5.83, 8.87, 24.98], [-6.22, 10.61, 24.15], [0.27, 4.52, 24.15], [-2.41, 8.87, 24.12], [-4.84, 8.44, 23.36], [-1.1, 6.7, 23.36], [-8.68, 10.18, 23.38], [-0.72, 4.97, 22.54], [-5.23, 10.17, 22.52], [-5.66, 11.91, 21.71], [0.85, 5.83, 21.71], [-1.84, 10.21, 21.64], [-4.29, 9.75, 20.89], [-0.51, 7.97, 20.89], [-8.13, 11.39, 20.96], [-1.35, 3.65, 20.11], [-5.75, 8.85, 20.0], [-6.16, 10.57, 19.26], [0.24, 4.51, 19.5], [-8.75, 10.36, 18.36]], "largest_force_eV_per_A": 0.046}, "notes_on_the_results": {"warnings": ["The joined cell has rearranged, moving an atom of Ge in NiGe by 3.6 Å, and another search could end elsewhere.", "The crystals have begun to react or mix, and the values include that. These atoms have lost at least half of their shortest bonds to their own crystal, and are bonded to the other: 1 Ge of NiGe (from Ni to Cr)."]}, "run_times": ["structure search with the learned potential PET-MAD and D3 (216 atoms): 744 s on 16 vCPUs (AMD EPYC).", "r²SCAN+rVV10 relaxation of a slab in our DFT code, 5 runs (96 to 216 atoms): 136 to 1,082 s each on 16 vCPUs (AMD EPYC).", "r²SCAN+rVV10 single point of a slab in our DFT code, 2 runs (216 atoms): 384 to 400 s each on 60 vCPUs (AMD EPYC).", "r²SCAN+rVV10 single point of a slab in our DFT code, 3 runs (96 to 120 atoms): 154 to 261 s each on 16 vCPUs (AMD EPYC)."]}